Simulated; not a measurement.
{"series": "SH, at the dangling bond that H102 leaves in a stack of HfO₂/SiO₂ on Si(001), and in stacks of the same bonding, by the channel's share of Ge", "what_changes": "the channel's share of Ge", "about": "These values are gathered from the members' own records, and the series may have further members that aren't given here. A pair of members is compared in the methods that have both. The methods disagree on it if two put it in opposite orders, each by more than any stated margin, and it's otherwise too close to tell if one is within that margin. Signs are counted likewise. A percentage is null where the mean size is within the margin. Agreement between methods doesn't show that they're right.", "quantities": [{"quantity": "the binding energy against the free atoms or radicals, in eV, with the Fermi level at mid-gap in the material that each member names", "methods_and_checks": [{"for": ["0%: a dangling bond on Si, backed by two Si and one O, with Si"], "about": "Plane-wave PAW DFT, with waves that fade out about a cutoff of 510 eV and end at 561, the one k-point (¼, ¼, ¼) and 0.01 eV of Gaussian smearing. The meta-GGA r²SCAN and the screened hybrid HSE06 each relaxed all the atoms, at a fixed lattice. The learned potential PET-MAD proposed the forms. Each defect is in its lowest held charge, and a group such as OH is whole unless a note says otherwise. A layer's band edges are calculated apart, in the same functional on a k-mesh, and lined up by the potential at its inner atoms. They are the bulk material's, and lack a thin layer's confinement, though a monolayer's are those of the lone sheet. A crystal's have r²SCAN's shift from spin–orbit coupling, which nothing else has, and a glass's lie in the tails of its bands. Against 10 measured activation energies of H₂'s reaction with dangling bonds and of the H's loss, with zero-point terms, HSE06 was 0.35 eV off on average (16% of their size). That missed our marks, but beat predicting no change between like cases. The others' mean misses were: HISS 0.36 eV (17%), r²SCAN 0.39 eV (18%). At the Si and Ge of a channel, its barriers counted from H₂ in the gas were on average 0.33 eV too low (21%), and its energies to free an H atom 0.48 eV too high (18%). Some of the measured barriers count from H₂ dissolved in the oxide, which could move that first error by 0.1 eV (6%) either way. Those are all in Si, SiGe, SiC or SiO₂, and no other material's, passivant's or step's energy was checked. r²SCAN's anharmonic X–H stretches were on average 2.6% from 12 measured ones, some of them on free surfaces. That failed our check, as it did no better between like cases than predicting no change. Against 10 measured levels of dangling bonds at Si and SiC under SiO₂, HSE06 was 0.58 eV off on average (28% of the gap). That failed our check, as it did no better between like cases than predicting no change. On Si its +1/0 levels were on average 0.31 eV too low (28%), and its 0/−1 levels 0.13 eV too high (12%). On SiC those of a C adatom over a second-layer C, which may not be the measured centre, were 2.01 eV too high (62%). Against 46 measured levels of main-group defects in bulk crystals, placed in the middle of such stacks' channels, HSE06 gave a value for 43, and was 0.13 eV off on average (7% of the gap). That missed our marks, but beat predicting no change between like cases. Against 24 measured levels of transition metals placed likewise, HSE06 was 0.18 eV off on average (13% of the gap). That passed our check. Against 9 measured levels in insulators, which are less surely assigned, HSE06 gave a value for 7, and was 0.54 eV off on average (8% of the insulator's calculated gap), mostly too low. That missed our marks, but beat predicting no change between like cases. Against 36 measured valence offsets at insulators, HSE06 was 0.73 eV off on average (36% of their size), mostly too low. That missed our marks, but beat predicting no change between like cases. HSE06's isotropic hyperfine couplings were a median of 22% from 9 measured ones. That missed our marks, but beat predicting no change between like cases. For HfO₂/SiO₂ on Si(001), the HSE06 barrier for holes from Si into amorphous SiO₂, as a mean over its interfaces, is 0.61 eV (14%) under the median of 4 laboratories' measurements. For HfO₂/SiO₂ on Si(001), the HSE06 barrier for holes from amorphous HfO₂ into amorphous SiO₂, as a mean over its interfaces, is 0.54 eV (53%) under the median of 2 laboratories' measurements. For HfO₂/SiO₂ on Si(001), the HSE06 barrier for electrons from the valence edge of Si into amorphous SiO₂, as a mean over its interfaces, is 0.63 eV (15%) under the median of 2 laboratories' measurements. "}, {"for": ["25%: a dangling bond on Si, backed by one Ge, one O and one Si, with Si₀.₇₅Ge₀.₂₅"], "about": "Plane-wave PAW DFT, with waves that fade out about a cutoff of 510 eV and end at 561, the one k-point (¼, ¼, ¼) and 0.01 eV of Gaussian smearing. The meta-GGA r²SCAN and the screened hybrid HSE06 each relaxed all the atoms, at a fixed lattice. The learned potential PET-MAD proposed the forms. Each defect is in its lowest held charge, and a group such as OH is whole unless a note says otherwise. A layer's band edges are calculated apart, in the same functional on a k-mesh, and lined up by the potential at its inner atoms. They are the bulk material's, and lack a thin layer's confinement, though a monolayer's are those of the lone sheet. A crystal's have r²SCAN's shift from spin–orbit coupling, which nothing else has, and a glass's lie in the tails of its bands. Against 10 measured activation energies of H₂'s reaction with dangling bonds and of the H's loss, with zero-point terms, HSE06 was 0.35 eV off on average (16% of their size). That missed our marks, but beat predicting no change between like cases. The others' mean misses were: HISS 0.36 eV (17%), r²SCAN 0.39 eV (18%). At the Si and Ge of a channel, its barriers counted from H₂ in the gas were on average 0.33 eV too low (21%), and its energies to free an H atom 0.48 eV too high (18%). Some of the measured barriers count from H₂ dissolved in the oxide, which could move that first error by 0.1 eV (6%) either way. Those are all in Si, SiGe, SiC or SiO₂, and no other material's, passivant's or step's energy was checked. r²SCAN's anharmonic X–H stretches were on average 2.6% from 12 measured ones, some of them on free surfaces. That failed our check, as it did no better between like cases than predicting no change. Against 10 measured levels of dangling bonds at Si and SiC under SiO₂, HSE06 was 0.58 eV off on average (28% of the gap). That failed our check, as it did no better between like cases than predicting no change. On Si its +1/0 levels were on average 0.31 eV too low (28%), and its 0/−1 levels 0.13 eV too high (12%). On SiC those of a C adatom over a second-layer C, which may not be the measured centre, were 2.01 eV too high (62%). Against 46 measured levels of main-group defects in bulk crystals, placed in the middle of such stacks' channels, HSE06 gave a value for 43, and was 0.13 eV off on average (7% of the gap). That missed our marks, but beat predicting no change between like cases. Against 24 measured levels of transition metals placed likewise, HSE06 was 0.18 eV off on average (13% of the gap). That passed our check. Against 9 measured levels in insulators, which are less surely assigned, HSE06 gave a value for 7, and was 0.54 eV off on average (8% of the insulator's calculated gap), mostly too low. That missed our marks, but beat predicting no change between like cases. Against 36 measured valence offsets at insulators, HSE06 was 0.73 eV off on average (36% of their size), mostly too low. That missed our marks, but beat predicting no change between like cases. HSE06's isotropic hyperfine couplings were a median of 22% from 9 measured ones. That missed our marks, but beat predicting no change between like cases. For HfO₂/SiO₂ on Si₀.₇₅Ge₀.₂₅(001), the HSE06 barrier for holes from amorphous HfO₂ into amorphous SiO₂, as a mean over its interfaces, is 0.54 eV (53%) under the median of 2 laboratories' measurements. "}, {"for": ["50%: a dangling bond on Si, backed by one Ge, one O and one Si, with Si₀.₅Ge₀.₅"], "about": "Plane-wave PAW DFT, with waves that fade out about a cutoff of 510 eV and end at 561, the one k-point (¼, ¼, ¼) and 0.01 eV of Gaussian smearing. The meta-GGA r²SCAN and the screened hybrid HSE06 each relaxed all the atoms, at a fixed lattice. The learned potential PET-MAD proposed the forms. Each defect is in its lowest held charge, and a group such as OH is whole unless a note says otherwise. A layer's band edges are calculated apart, in the same functional on a k-mesh, and lined up by the potential at its inner atoms. They are the bulk material's, and lack a thin layer's confinement, though a monolayer's are those of the lone sheet. A crystal's have r²SCAN's shift from spin–orbit coupling, which nothing else has, and a glass's lie in the tails of its bands. Against 10 measured activation energies of H₂'s reaction with dangling bonds and of the H's loss, with zero-point terms, HSE06 was 0.35 eV off on average (16% of their size). That missed our marks, but beat predicting no change between like cases. The others' mean misses were: HISS 0.36 eV (17%), r²SCAN 0.39 eV (18%). At the Si and Ge of a channel, its barriers counted from H₂ in the gas were on average 0.33 eV too low (21%), and its energies to free an H atom 0.48 eV too high (18%). Some of the measured barriers count from H₂ dissolved in the oxide, which could move that first error by 0.1 eV (6%) either way. Those are all in Si, SiGe, SiC or SiO₂, and no other material's, passivant's or step's energy was checked. r²SCAN's anharmonic X–H stretches were on average 2.6% from 12 measured ones, some of them on free surfaces. That failed our check, as it did no better between like cases than predicting no change. Against 10 measured levels of dangling bonds at Si and SiC under SiO₂, HSE06 was 0.58 eV off on average (28% of the gap). That failed our check, as it did no better between like cases than predicting no change. On Si its +1/0 levels were on average 0.31 eV too low (28%), and its 0/−1 levels 0.13 eV too high (12%). On SiC those of a C adatom over a second-layer C, which may not be the measured centre, were 2.01 eV too high (62%). Against 46 measured levels of main-group defects in bulk crystals, placed in the middle of such stacks' channels, HSE06 gave a value for 43, and was 0.13 eV off on average (7% of the gap). That missed our marks, but beat predicting no change between like cases. Against 24 measured levels of transition metals placed likewise, HSE06 was 0.18 eV off on average (13% of the gap). That passed our check. Against 9 measured levels in insulators, which are less surely assigned, HSE06 gave a value for 7, and was 0.54 eV off on average (8% of the insulator's calculated gap), mostly too low. That missed our marks, but beat predicting no change between like cases. Against 36 measured valence offsets at insulators, HSE06 was 0.73 eV off on average (36% of their size), mostly too low. That missed our marks, but beat predicting no change between like cases. HSE06's isotropic hyperfine couplings were a median of 22% from 9 measured ones. That missed our marks, but beat predicting no change between like cases. For HfO₂/SiO₂ on Si₀.₅Ge₀.₅(001), the HSE06 barrier for holes from amorphous HfO₂ into amorphous SiO₂, as a mean over its interfaces, is 0.54 eV (53%) under the median of 2 laboratories' measurements. For HfO₂/SiO₂ on Si₀.₅Ge₀.₅(001), the HSE06 barrier for electrons from Si₀.₅Ge₀.₅ into amorphous SiO₂, as a mean over its interfaces, is 0.75 eV (24%) under one laboratory's measurement. "}], "members": [{"member": "0%: a dangling bond on Si, backed by two Si and one O, with Si", "note": "The stack was built round an H atom at this site, so a larger passivant may have less room than one that was there as the insulator grew.", "HSE06": 2.79, "HISS": 2.85, "r²SCAN": 2.93}, {"member": "25%: a dangling bond on Si, backed by one Ge, one O and one Si, with Si₀.₇₅Ge₀.₂₅", "note": "The stack was built round an H atom at this site, so a larger passivant may have less room than one that was there as the insulator grew.", "HSE06": 2.73, "HISS": 2.8, "r²SCAN": 2.88}, {"member": "50%: a dangling bond on Si, backed by one Ge, one O and one Si, with Si₀.₅Ge₀.₅", "note": "The stack was built round an H atom at this site, so a larger passivant may have less room than one that was there as the insulator grew.", "HSE06": 2.76, "HISS": 2.82, "r²SCAN": 2.9}], "agreement": {"margin": 0.05, "all methods": {"on_each_member's_sign": {"agree": 3, "disagree": 0}, "on_each_pair's_order": {"agree": 0, "disagree": 0, "too_close_to_tell": 3}}, "HISS against HSE06": {"on_each_member's_sign": {"agree": 3, "disagree": 0}, "on_each_pair's_order": {"agree": 0, "disagree": 0, "too_close_to_tell": 3}, "mean_difference": 0.0633, "mean_absolute_difference_as_percent_of_the_mean_size": 2.3, "mean_absolute_difference_in_changes_between_members_as_percent_of_their_mean_size": null}, "r²SCAN against HSE06": {"on_each_member's_sign": {"agree": 3, "disagree": 0}, "on_each_pair's_order": {"agree": 0, "disagree": 0, "too_close_to_tell": 3}, "mean_difference": 0.143, "mean_absolute_difference_as_percent_of_the_mean_size": 5.2, "mean_absolute_difference_in_changes_between_members_as_percent_of_their_mean_size": null}}}, {"quantity": "the energy that passivation takes up, in eV, with atoms exchanged with their elements and the Fermi level at mid-gap in the material that each member names", "methods_and_checks": [{"for": ["0%: a dangling bond on Si, backed by two Si and one O, with Si"], "about": "Plane-wave PAW DFT, with waves that fade out about a cutoff of 510 eV and end at 561, the one k-point (¼, ¼, ¼) and 0.01 eV of Gaussian smearing. The meta-GGA r²SCAN and the screened hybrid HSE06 each relaxed all the atoms, at a fixed lattice. The learned potential PET-MAD proposed the forms. Each defect is in its lowest held charge, and a group such as OH is whole unless a note says otherwise. A layer's band edges are calculated apart, in the same functional on a k-mesh, and lined up by the potential at its inner atoms. They are the bulk material's, and lack a thin layer's confinement, though a monolayer's are those of the lone sheet. A crystal's have r²SCAN's shift from spin–orbit coupling, which nothing else has, and a glass's lie in the tails of its bands. Against 10 measured activation energies of H₂'s reaction with dangling bonds and of the H's loss, with zero-point terms, HSE06 was 0.35 eV off on average (16% of their size). That missed our marks, but beat predicting no change between like cases. The others' mean misses were: HISS 0.36 eV (17%), r²SCAN 0.39 eV (18%). At the Si and Ge of a channel, its barriers counted from H₂ in the gas were on average 0.33 eV too low (21%), and its energies to free an H atom 0.48 eV too high (18%). Some of the measured barriers count from H₂ dissolved in the oxide, which could move that first error by 0.1 eV (6%) either way. Those are all in Si, SiGe, SiC or SiO₂, and no other material's, passivant's or step's energy was checked. r²SCAN's anharmonic X–H stretches were on average 2.6% from 12 measured ones, some of them on free surfaces. That failed our check, as it did no better between like cases than predicting no change. Against 10 measured levels of dangling bonds at Si and SiC under SiO₂, HSE06 was 0.58 eV off on average (28% of the gap). That failed our check, as it did no better between like cases than predicting no change. On Si its +1/0 levels were on average 0.31 eV too low (28%), and its 0/−1 levels 0.13 eV too high (12%). On SiC those of a C adatom over a second-layer C, which may not be the measured centre, were 2.01 eV too high (62%). Against 46 measured levels of main-group defects in bulk crystals, placed in the middle of such stacks' channels, HSE06 gave a value for 43, and was 0.13 eV off on average (7% of the gap). That missed our marks, but beat predicting no change between like cases. Against 24 measured levels of transition metals placed likewise, HSE06 was 0.18 eV off on average (13% of the gap). That passed our check. Against 9 measured levels in insulators, which are less surely assigned, HSE06 gave a value for 7, and was 0.54 eV off on average (8% of the insulator's calculated gap), mostly too low. That missed our marks, but beat predicting no change between like cases. Against 36 measured valence offsets at insulators, HSE06 was 0.73 eV off on average (36% of their size), mostly too low. That missed our marks, but beat predicting no change between like cases. HSE06's isotropic hyperfine couplings were a median of 22% from 9 measured ones. That missed our marks, but beat predicting no change between like cases. For HfO₂/SiO₂ on Si(001), the HSE06 barrier for holes from Si into amorphous SiO₂, as a mean over its interfaces, is 0.61 eV (14%) under the median of 4 laboratories' measurements. For HfO₂/SiO₂ on Si(001), the HSE06 barrier for holes from amorphous HfO₂ into amorphous SiO₂, as a mean over its interfaces, is 0.54 eV (53%) under the median of 2 laboratories' measurements. For HfO₂/SiO₂ on Si(001), the HSE06 barrier for electrons from the valence edge of Si into amorphous SiO₂, as a mean over its interfaces, is 0.63 eV (15%) under the median of 2 laboratories' measurements. "}, {"for": ["25%: a dangling bond on Si, backed by one Ge, one O and one Si, with Si₀.₇₅Ge₀.₂₅"], "about": "Plane-wave PAW DFT, with waves that fade out about a cutoff of 510 eV and end at 561, the one k-point (¼, ¼, ¼) and 0.01 eV of Gaussian smearing. The meta-GGA r²SCAN and the screened hybrid HSE06 each relaxed all the atoms, at a fixed lattice. The learned potential PET-MAD proposed the forms. Each defect is in its lowest held charge, and a group such as OH is whole unless a note says otherwise. A layer's band edges are calculated apart, in the same functional on a k-mesh, and lined up by the potential at its inner atoms. They are the bulk material's, and lack a thin layer's confinement, though a monolayer's are those of the lone sheet. A crystal's have r²SCAN's shift from spin–orbit coupling, which nothing else has, and a glass's lie in the tails of its bands. Against 10 measured activation energies of H₂'s reaction with dangling bonds and of the H's loss, with zero-point terms, HSE06 was 0.35 eV off on average (16% of their size). That missed our marks, but beat predicting no change between like cases. The others' mean misses were: HISS 0.36 eV (17%), r²SCAN 0.39 eV (18%). At the Si and Ge of a channel, its barriers counted from H₂ in the gas were on average 0.33 eV too low (21%), and its energies to free an H atom 0.48 eV too high (18%). Some of the measured barriers count from H₂ dissolved in the oxide, which could move that first error by 0.1 eV (6%) either way. Those are all in Si, SiGe, SiC or SiO₂, and no other material's, passivant's or step's energy was checked. r²SCAN's anharmonic X–H stretches were on average 2.6% from 12 measured ones, some of them on free surfaces. That failed our check, as it did no better between like cases than predicting no change. Against 10 measured levels of dangling bonds at Si and SiC under SiO₂, HSE06 was 0.58 eV off on average (28% of the gap). That failed our check, as it did no better between like cases than predicting no change. On Si its +1/0 levels were on average 0.31 eV too low (28%), and its 0/−1 levels 0.13 eV too high (12%). On SiC those of a C adatom over a second-layer C, which may not be the measured centre, were 2.01 eV too high (62%). Against 46 measured levels of main-group defects in bulk crystals, placed in the middle of such stacks' channels, HSE06 gave a value for 43, and was 0.13 eV off on average (7% of the gap). That missed our marks, but beat predicting no change between like cases. Against 24 measured levels of transition metals placed likewise, HSE06 was 0.18 eV off on average (13% of the gap). That passed our check. Against 9 measured levels in insulators, which are less surely assigned, HSE06 gave a value for 7, and was 0.54 eV off on average (8% of the insulator's calculated gap), mostly too low. That missed our marks, but beat predicting no change between like cases. Against 36 measured valence offsets at insulators, HSE06 was 0.73 eV off on average (36% of their size), mostly too low. That missed our marks, but beat predicting no change between like cases. HSE06's isotropic hyperfine couplings were a median of 22% from 9 measured ones. That missed our marks, but beat predicting no change between like cases. For HfO₂/SiO₂ on Si₀.₇₅Ge₀.₂₅(001), the HSE06 barrier for holes from amorphous HfO₂ into amorphous SiO₂, as a mean over its interfaces, is 0.54 eV (53%) under the median of 2 laboratories' measurements. "}, {"for": ["50%: a dangling bond on Si, backed by one Ge, one O and one Si, with Si₀.₅Ge₀.₅"], "about": "Plane-wave PAW DFT, with waves that fade out about a cutoff of 510 eV and end at 561, the one k-point (¼, ¼, ¼) and 0.01 eV of Gaussian smearing. The meta-GGA r²SCAN and the screened hybrid HSE06 each relaxed all the atoms, at a fixed lattice. The learned potential PET-MAD proposed the forms. Each defect is in its lowest held charge, and a group such as OH is whole unless a note says otherwise. A layer's band edges are calculated apart, in the same functional on a k-mesh, and lined up by the potential at its inner atoms. They are the bulk material's, and lack a thin layer's confinement, though a monolayer's are those of the lone sheet. A crystal's have r²SCAN's shift from spin–orbit coupling, which nothing else has, and a glass's lie in the tails of its bands. Against 10 measured activation energies of H₂'s reaction with dangling bonds and of the H's loss, with zero-point terms, HSE06 was 0.35 eV off on average (16% of their size). That missed our marks, but beat predicting no change between like cases. The others' mean misses were: HISS 0.36 eV (17%), r²SCAN 0.39 eV (18%). At the Si and Ge of a channel, its barriers counted from H₂ in the gas were on average 0.33 eV too low (21%), and its energies to free an H atom 0.48 eV too high (18%). Some of the measured barriers count from H₂ dissolved in the oxide, which could move that first error by 0.1 eV (6%) either way. Those are all in Si, SiGe, SiC or SiO₂, and no other material's, passivant's or step's energy was checked. r²SCAN's anharmonic X–H stretches were on average 2.6% from 12 measured ones, some of them on free surfaces. That failed our check, as it did no better between like cases than predicting no change. Against 10 measured levels of dangling bonds at Si and SiC under SiO₂, HSE06 was 0.58 eV off on average (28% of the gap). That failed our check, as it did no better between like cases than predicting no change. On Si its +1/0 levels were on average 0.31 eV too low (28%), and its 0/−1 levels 0.13 eV too high (12%). On SiC those of a C adatom over a second-layer C, which may not be the measured centre, were 2.01 eV too high (62%). Against 46 measured levels of main-group defects in bulk crystals, placed in the middle of such stacks' channels, HSE06 gave a value for 43, and was 0.13 eV off on average (7% of the gap). That missed our marks, but beat predicting no change between like cases. Against 24 measured levels of transition metals placed likewise, HSE06 was 0.18 eV off on average (13% of the gap). That passed our check. Against 9 measured levels in insulators, which are less surely assigned, HSE06 gave a value for 7, and was 0.54 eV off on average (8% of the insulator's calculated gap), mostly too low. That missed our marks, but beat predicting no change between like cases. Against 36 measured valence offsets at insulators, HSE06 was 0.73 eV off on average (36% of their size), mostly too low. That missed our marks, but beat predicting no change between like cases. HSE06's isotropic hyperfine couplings were a median of 22% from 9 measured ones. That missed our marks, but beat predicting no change between like cases. For HfO₂/SiO₂ on Si₀.₅Ge₀.₅(001), the HSE06 barrier for holes from amorphous HfO₂ into amorphous SiO₂, as a mean over its interfaces, is 0.54 eV (53%) under the median of 2 laboratories' measurements. For HfO₂/SiO₂ on Si₀.₅Ge₀.₅(001), the HSE06 barrier for electrons from Si₀.₅Ge₀.₅ into amorphous SiO₂, as a mean over its interfaces, is 0.75 eV (24%) under one laboratory's measurement. "}], "members": [{"member": "0%: a dangling bond on Si, backed by two Si and one O, with Si", "note": "The stack was built round an H atom at this site, so a larger passivant may have less room than one that was there as the insulator grew.", "HSE06": -1.44, "HISS": -1.61, "r²SCAN": -1.49}, {"member": "25%: a dangling bond on Si, backed by one Ge, one O and one Si, with Si₀.₇₅Ge₀.₂₅", "note": "The stack was built round an H atom at this site, so a larger passivant may have less room than one that was there as the insulator grew.", "HSE06": -1.38, "HISS": -1.56, "r²SCAN": -1.44}, {"member": "50%: a dangling bond on Si, backed by one Ge, one O and one Si, with Si₀.₅Ge₀.₅", "note": "The stack was built round an H atom at this site, so a larger passivant may have less room than one that was there as the insulator grew.", "HSE06": -1.41, "HISS": -1.59, "r²SCAN": -1.46}], "agreement": {"margin": 0.05, "all methods": {"on_each_member's_sign": {"agree": 3, "disagree": 0}, "on_each_pair's_order": {"agree": 0, "disagree": 0, "too_close_to_tell": 3}}, "HISS against HSE06": {"on_each_member's_sign": {"agree": 3, "disagree": 0}, "on_each_pair's_order": {"agree": 0, "disagree": 0, "too_close_to_tell": 3}, "mean_difference": -0.177, "mean_absolute_difference_as_percent_of_the_mean_size": 12.5, "mean_absolute_difference_in_changes_between_members_as_percent_of_their_mean_size": null}, "r²SCAN against HSE06": {"on_each_member's_sign": {"agree": 3, "disagree": 0}, "on_each_pair's_order": {"agree": 0, "disagree": 0, "too_close_to_tell": 3}, "mean_difference": -0.0533, "mean_absolute_difference_as_percent_of_the_mean_size": 3.8, "mean_absolute_difference_in_changes_between_members_as_percent_of_their_mean_size": null}}}]}